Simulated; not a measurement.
{"formula": "CoIr", "space_group": "R-3m", "property": "plasma frequency and Fermi velocity", "method": {"name": "r²SCAN", "program": "The DFT code and BoltzTraP2 26.3.1", "known_error": "In our tests on 28 metals, its plasma frequencies missed the measured ones by 13% in the median and were mostly too high, most of all in the magnets Fe and FeSn, at 1.7 and 2.6 times the measured."}, "notes": ["BoltzTraP2 interpolated the bands from 1500 irreducible k-points. The sums over the Fermi surface are at 300 K, without spin–orbit coupling. The plasma frequency is Drude's, unscreened. All electrons are taken to have one mean free path λ, which isn't calculated. Correlations that make electrons heavier are left out.", "These are the figures of the magnetic order that is given, and can change much with that order.", "The remaining notes are on the crystal's structure and ground state.", "r²SCAN puts the magnetic metals Cr, Fe and Co too low in energy beside many of their compounds, so one that has been made can seem unstable, most of all where that element is among its competing phases.", "r²SCAN can give a metal moments that are too large, or that the real one lacks, and can choose the wrong order."], "caution": "The crystal's structure or ground state is in some doubt; see the notes after the results.", "values": {"plasma_frequency_eV": 6.24, "rms_fermi_velocity_1e5_m_per_s": 4.3, "resistivity_times_mean_free_path_1e-16_ohm_m2": 6.38, "lowest_plasma_frequency_eV": 3.59, "highest_plasma_frequency_eV": 7.21, "resistivity_times_mean_free_path_along_best_axis_1e-16_ohm_m2": 4.95, "resistivity_times_mean_free_path_along_worst_axis_1e-16_ohm_m2": 15.1}, "structure": {"cell": {"a": 2.652, "c": 12.611}, "sites": [["Co", "3a", 0, 0, 0], ["Ir", "3b", 0, 0, 0.5]], "relaxed_in": "r²SCAN", "starting_structure": "a calculated one from the Open Quantum Materials Database"}, "ground_state": {"method": "r²SCAN", "program": "dft", "energy_above_hull_meV_per_atom": 46, "magnetic_order": "antiferromagnetic"}, "notes_on_the_results": {"notes": ["The plasma frequency is 7.21 eV in the ab plane and 3.59 along c, with a root mean square of 6.24. On their own k-mesh, these sums have 1.03 states per eV and atom at the Fermi level.", "The resistivity times λ is 4.95 × 10⁻¹⁶ Ω m² in the ab plane and 15.1 along c, with a harmonic mean of 6.38.", "The remaining notes are on the crystal's structure and ground state.", "Another structure of this formula, one from the Materials Project in space group P-6m2, lies 35 meV per atom below the crystal.", "In its magnetic order, a distortion shifts atoms by up to 0.01 Å, which is averaged out in the structure that is given."]}, "run_times": {"this_property": ["r²SCAN single point with band energies, 10 runs (8 atoms, 2,700 k-points, spin-polarised): from 19 s (bands at 256 k-points) to 49 s (bands at 500 k-points) on 16 vCPUs, summing to 5.0 min.", "BoltzTraP2, band interpolation and Boltzmann transport, 4 runs (8 atoms, 28 bands): from 23 s (80 irreducible k-points) to 42 s (1,500 irreducible k-points) on 4 vCPUs (AMD EPYC), summing to 2.0 min.", "Together these used 89 vCPU-minutes."]}}